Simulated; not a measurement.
{"material": "amorphous SiO₂/largely crystalline HfO₂ with an oxide layer of 75% Ge and 25% Po", "family": "dipole layers between amorphous silica and largely crystalline hafnia", "design": {"dopant": "Po", "codopant": "Ge", "share": 75}, "added_cations_1e14_per_cm2": {"Ge": 5.44, "Po": 1.81}, "method": "Learned potentials made this structure. NEP89 quenched the two films, and PET-MAD relaxed them, and then, with every mass set to 25 u, melted the middle of the stack at 5000 K, held it at 3200 K for 4.5 ps, cooled it to 1400 K in 9 ps and then to 100 K, and relaxed it. r²SCAN at 500 eV (PAW, Γ point, dipole correction) then relaxed it for up to 12 steps, towards 0.12 eV/Å. Atoms tagged 0 stayed where the potentials put them, and those tagged 2 moved as one body. The undoped stacks' and crystalline oxides' values were calculated beforehand in the DFT code, with the same PAW files. A threshold shift is the vacuum step of a blank, which is the same stack with a layer of HfO₂, less this stack's.", "check_against_measurements": "This method missed its check: for six elements, differences between mean shifts were 0.32 V off, where 0.25 was allowed and predicting no change gives 0.44. That supports a large change's direction, and not its size. The other quantities are unchecked. No measured shift was compared for Ge. No measured shift was compared for Po.", "limits": "There is no silicon channel, gate metal or fixed charge, and the layer was put at the interface by hand. The potentials have no explicit long-range electrostatics. PET-MAD's energies favour large dipoles more than r²SCAN's do, so it probably exaggerates differences between layers. The slab's free faces can set its gap. The melt's height is fixed by an assumed volume for each oxide, which the added thickness mostly repeats.", "note": "This is one small glass. Its step scatters from glass to glass by 0.6 to 1.2 V, depending on the layer, so only the mean of many is a prediction. A state's shares are as the DFT code divides it among the atoms, and another division would give other shares.", "zero_of_the_shifts": "The blank only adds HfO₂ to HfO₂, which should shift nothing, yet its vacuum step lies 0.26 ± 0.05 V from that of the stack with no layer, for an unknown cause. So the zero of these shifts is unsure by about that much, and those from the blank were mostly more negative than the measured ones.", "threshold_shift_of_all_cells_V": {"mean": -0.609, "standard_error": 0.074, "cells": 126, "mean_from_the_stack_with_no_layer": -0.348}, "r2SCAN": {"vacuum_step_hafnia_less_silica_eV": -0.907, "slab_gap_eV": 3.382, "highest_filled_state_shares": {"O": 0.95, "Si": 0.0, "Hf": 0.03, "Ge": 0.01, "Po": 0.0}, "lowest_empty_state_shares": {"O": 0.47, "Si": 0.04, "Hf": 0.0, "Ge": 0.0, "Po": 0.48}, "threshold_shift_V": -0.1, "largest_force_left_eV_per_angstrom": 0.584, "dopants": {"Ge": {"effective_coordination_number": 4.26, "oxygen_bond_angstrom": 1.791, "share_of_its_oxygens_on_Si": 0.08, "share_of_its_oxygens_on_Hf": 0.71}, "Po": {"effective_coordination_number": 3.14, "oxygen_bond_angstrom": 2.015, "share_of_its_oxygens_on_Si": 0.57, "share_of_its_oxygens_on_Hf": 0.14}}, "Si_O_Si_bridges": 42, "oxygens_on_one_Si": 12, "O_O_bonds": 0}, "structure_from_the_learned_potentials": {"cell_angstrom": [10.5, 10.5, 29.0], "elements": "O Si O Si O O O O O O Si O Si O O O O Si O Si O O O Si O O Si O O O O Si Si Si O O Si O Si O O O O O O O Si Si Si O Si O Si Si O Si O O O O Si O Si Si O O O O O O Si O O Hf O O Hf Hf Hf Hf O Hf O O Hf O Hf Hf Hf Hf O Hf O O O Hf O O Hf Hf O O O O O O O O O O O Hf Hf O O O O O Hf O Hf Hf O Hf Hf O O O Hf O O O O O O O Hf O O O O O O O O Ge O O Ge O Ge O O O O Po O Ge Ge Po O O Ge O O O O O", "tags": "011100111010010010100100011001100000111000110001110100000111101111111011211212222112122221111221122112222122121211212221211211122221121111121211111111111111111111111111", "positions_angstrom": [[3.092, 1.121, 7.496], [1.703, 8.998, 13.278], [5.345, 6.108, 9.705], [6.185, 9.128, 10.851], [2.183, 6.984, 5.704], [3.866, 6.94, 7.745], [1.651, 2.321, 9.352], [0.03, 7.142, 10.327], [2.387, 9.821, 12.047], [9.058, 6.115, 8.414], [3.277, 10.289, 10.803], [5.565, 9.463, 7.337], [1.804, 0.98, 8.461], [0.408, 4.608, 9.397], [3.583, 2.873, 5.682], [0.832, 9.074, 6.343], [8.235, 4.382, 10.29], [8.568, 6.41, 6.903], [2.275, 10.321, 9.521], [7.041, 9.083, 7.899], [3.903, 4.361, 7.979], [7.1, 8.563, 16.515], [1.005, 6.893, 8.016], [4.42, 4.039, 6.464], [9.868, 6.897, 6.014], [4.618, 9.389, 10.558], [8.398, 9.93, 12.704], [9.535, 0.22, 5.335], [8.294, 2.97, 7.964], [0.671, 3.249, 11.685], [3.95, 1.263, 11.113], [8.001, 0.454, 5.868], [0.483, 0.132, 6.07], [3.167, 1.306, 5.89], [6.786, 10.088, 5.13], [8.024, 4.979, 6.281], [3.552, 4.802, 11.591], [6.303, 7.734, 11.631], [8.255, 4.845, 11.858], [7.524, 7.674, 7.145], [7.779, 2.079, 5.689], [0.487, 0.898, 7.516], [7.035, 9.035, 9.494], [8.509, 3.562, 12.77], [7.997, 10.326, 7.397], [5.934, 3.531, 6.671], [3.774, 6.914, 6.101], [8.21, 2.921, 9.572], [2.894, 3.179, 14.257], [0.885, 7.702, 12.695], [7.532, 3.424, 6.613], [4.311, 6.128, 12.149], [3.947, 5.738, 8.852], [5.308, 9.598, 5.74], [4.627, 8.132, 5.389], [0.841, 7.464, 6.492], [4.285, 0.281, 5.323], [6.863, 2.098, 10.058], [8.186, 9.616, 14.287], [9.62, 2.241, 9.941], [0.486, 3.144, 10.098], [4.343, 5.45, 5.636], [0.027, 6.142, 9.076], [5.685, 6.288, 11.303], [6.721, 5.307, 12.061], [2.931, 4.102, 12.904], [4.705, 3.761, 11.024], [2.932, 5.365, 10.15], [4.542, 8.031, 16.231], [1.712, 0.873, 5.258], [10.054, 7.4, 11.837], [9.525, 2.51, 15.11], [3.699, 3.072, 21.864], [3.672, 10.17, 19.85], [7.9, 6.508, 18.316], [8.9, 8.319, 23.818], [6.598, 8.102, 18.428], [10.197, 3.068, 23.446], [2.285, 8.32, 22.345], [4.949, 3.068, 23.448], [6.42, 10.068, 22.056], [10.083, 2.39, 13.139], [2.171, 10.219, 18.483], [8.949, 6.567, 21.86], [8.911, 10.017, 19.694], [8.899, 1.321, 23.818], [10.196, 6.567, 23.446], [10.198, 10.067, 23.447], [7.534, 1.318, 22.342], [0.836, 3.078, 16.199], [10.253, 8.234, 20.039], [6.616, 4.767, 18.303], [7.28, 2.624, 18.188], [8.949, 10.067, 21.861], [3.651, 8.321, 23.822], [10.112, 9.555, 15.772], [7.174, 10.224, 18.45], [3.65, 4.825, 23.822], [2.284, 4.821, 22.346], [3.707, 6.739, 19.605], [2.946, 8.522, 14.199], [0.841, 4.818, 23.868], [3.65, 1.321, 23.821], [8.9, 4.82, 23.819], [1.172, 6.57, 22.057], [10.206, 4.624, 19.887], [8.95, 3.068, 21.86], [6.093, 8.317, 23.866], [7.884, 1.304, 20.279], [6.422, 3.068, 22.057], [6.893, 10.18, 11.908], [4.948, 10.067, 23.447], [3.4, 3.113, 19.624], [0.597, 1.011, 16.638], [6.092, 1.318, 23.869], [1.914, 6.386, 15.571], [1.171, 3.068, 22.059], [1.171, 10.07, 22.058], [7.535, 4.818, 22.343], [5.412, 6.379, 18.623], [2.284, 1.32, 22.347], [9.345, 6.384, 19.701], [4.894, 3.794, 18.626], [7.534, 8.319, 22.343], [1.107, 8.378, 18.538], [9.553, 3.088, 17.582], [10.304, 1.204, 19.518], [3.699, 10.07, 21.863], [4.948, 6.568, 23.446], [6.42, 6.568, 22.056], [3.7, 6.571, 21.862], [7.65, 4.606, 20.08], [4.97, 1.258, 19.69], [0.842, 8.319, 23.87], [5.056, 1.129, 17.116], [9.762, 7.635, 15.498], [9.064, 3.006, 19.637], [1.903, 2.713, 18.156], [2.776, 4.945, 20.146], [0.842, 1.318, 23.87], [10.346, 4.767, 15.749], [6.092, 4.817, 23.868], [2.479, 8.347, 20.25], [1.429, 8.841, 16.474], [9.047, 8.672, 11.918], [1.108, 1.122, 18.33], [2.75, 7.233, 17.986], [7.329, 4.526, 16.441], [2.81, 7.85, 15.869], [2.496, 1.364, 20.31], [5.431, 1.424, 15.438], [9.861, 9.537, 17.893], [7.694, 8.352, 20.159], [5.335, 10.407, 14.551], [0.631, 9.909, 14.084], [5.672, 2.15, 11.747], [1.442, 2.377, 14.186], [0.249, 6.368, 16.175], [8.243, 3.047, 16.276], [6.082, 8.54, 14.844], [7.07, 1.978, 15.382], [0.125, 6.648, 17.961], [6.256, 1.23, 18.502], [4.912, 8.68, 19.42], [2.708, 3.768, 15.728], [9.262, 6.041, 12.258], [4.341, 2.318, 14.28], [9.218, 0.78, 12.481]]}, "structure_after_r2SCAN": {"cell_angstrom": [10.5, 10.5, 29.0], "elements": "O Si O Si O O O O O O Si O Si O O O O Si O Si O O O Si O O Si O O O O Si Si Si O O Si O Si O O O O O O O Si Si Si O Si O Si Si O Si O O O O Si O Si Si O O O O O O Si O O Hf O O Hf Hf Hf Hf O Hf O O Hf O Hf Hf Hf Hf O Hf O O O Hf O O Hf Hf O O O O O O O O O O O Hf Hf O O O O O Hf O Hf Hf O Hf Hf O O O Hf O O O O O O O Hf O O O O O O O O Ge O O Ge O Ge O O O O Po O Ge Ge Po O O Ge O O O O O", "tags": "011100111010010010100100011001100000111000110001110100000111101111111011211212222112122221111221122112222122121211212221211211122221121111121211111111111111111111111111", "positions_angstrom": [[3.092, 1.121, 7.496], [1.669, 8.953, 13.199], [5.348, 6.068, 9.692], [6.195, 9.1, 10.819], [2.183, 6.984, 5.704], [3.866, 6.94, 7.745], [1.655, 2.307, 9.358], [-0.003, 7.048, 10.343], [2.496, 9.72, 12.024], [9.058, 6.115, 8.414], [3.32, 10.241, 10.753], [5.565, 9.463, 7.337], [1.804, 0.98, 8.461], [0.439, 4.58, 9.238], [3.583, 2.873, 5.682], [0.832, 9.074, 6.343], [8.245, 4.44, 10.236], [8.568, 6.41, 6.903], [2.27, 10.31, 9.511], [7.041, 9.083, 7.899], [3.903, 4.361, 7.979], [6.556, 8.378, 16.041], [1.005, 6.893, 8.016], [4.42, 4.039, 6.464], [9.868, 6.897, 6.014], [4.632, 9.314, 10.465], [8.409, 9.945, 12.566], [9.535, 0.22, 5.335], [8.294, 2.97, 7.964], [0.627, 3.363, 11.598], [4.028, 1.195, 11.056], [8.001, 0.454, 5.868], [0.483, 0.132, 6.07], [3.167, 1.306, 5.89], [6.786, 10.088, 5.13], [8.024, 4.979, 6.281], [3.458, 4.856, 11.601], [6.297, 7.706, 11.61], [8.206, 4.814, 11.824], [7.524, 7.674, 7.145], [7.779, 2.079, 5.689], [0.487, 0.898, 7.516], [7.075, 8.997, 9.484], [8.378, 3.442, 12.626], [7.997, 10.326, 7.397], [5.934, 3.531, 6.671], [3.774, 6.914, 6.101], [8.18, 2.955, 9.569], [2.681, 3.217, 14.185], [0.854, 7.66, 12.632], [7.532, 3.424, 6.613], [4.286, 6.158, 12.137], [3.947, 5.738, 8.852], [5.308, 9.598, 5.74], [4.627, 8.132, 5.389], [0.841, 7.464, 6.492], [4.285, 0.281, 5.323], [6.808, 2.199, 10.083], [8.281, 9.886, 14.154], [9.599, 2.272, 9.914], [0.471, 3.169, 10.021], [4.343, 5.45, 5.636], [0.029, 6.121, 9.052], [5.664, 6.267, 11.287], [6.661, 5.245, 12.031], [2.757, 4.257, 12.917], [4.563, 3.744, 11.094], [2.902, 5.425, 10.133], [4.112, 7.803, 16.2], [1.712, 0.873, 5.258], [9.995, 7.331, 11.84], [9.291, 2.301, 14.809], [3.15, 2.911, 21.518], [3.217, 9.993, 19.515], [7.396, 6.37, 17.881], [8.35, 8.158, 23.473], [6.082, 7.941, 17.992], [9.647, 2.906, 23.101], [1.736, 8.159, 22.0], [4.399, 2.907, 23.102], [5.871, 9.907, 21.71], [10.008, 2.298, 12.893], [1.698, 10.041, 18.211], [8.399, 6.406, 21.515], [8.417, 9.807, 19.339], [8.35, 1.16, 23.472], [9.647, 6.406, 23.1], [9.648, 9.906, 23.102], [6.984, 1.157, 21.997], [0.5, 2.97, 16.006], [9.722, 8.093, 19.742], [6.147, 4.61, 17.927], [6.807, 2.575, 18.013], [8.399, 9.906, 21.515], [3.101, 8.16, 23.476], [9.825, 9.564, 15.476], [6.702, 10.038, 18.101], [3.101, 4.664, 23.477], [1.735, 4.66, 22.001], [3.245, 6.55, 19.319], [2.831, 8.345, 14.194], [0.291, 4.657, 23.523], [3.101, 1.16, 23.475], [8.351, 4.658, 23.474], [0.622, 6.409, 21.712], [9.674, 4.506, 19.531], [8.401, 2.907, 21.514], [5.544, 8.156, 23.521], [7.251, 1.115, 19.912], [5.872, 2.906, 21.712], [6.864, 10.181, 11.85], [4.398, 9.906, 23.102], [2.967, 2.977, 19.327], [0.242, 0.918, 16.474], [5.543, 1.157, 23.524], [1.426, 6.211, 15.256], [0.622, 2.907, 21.714], [0.622, 9.909, 21.713], [6.985, 4.657, 21.997], [4.941, 6.212, 18.336], [1.734, 1.158, 22.001], [8.759, 6.248, 19.358], [4.404, 3.688, 18.301], [6.984, 8.158, 21.998], [0.598, 8.207, 18.26], [9.1, 2.946, 17.264], [9.752, 1.068, 19.243], [3.15, 9.908, 21.517], [4.398, 6.406, 23.101], [5.871, 6.406, 21.71], [3.15, 6.41, 21.517], [7.15, 4.559, 19.749], [4.459, 1.116, 19.439], [0.293, 8.157, 23.525], [4.735, 1.062, 16.93], [9.393, 7.606, 15.13], [8.565, 2.885, 19.304], [1.427, 2.644, 17.942], [2.285, 4.785, 19.832], [0.293, 1.156, 23.525], [9.88, 4.612, 15.461], [5.543, 4.656, 23.523], [1.98, 8.153, 19.918], [1.053, 8.668, 16.249], [8.962, 8.572, 11.88], [0.703, 1.018, 18.213], [2.244, 6.988, 17.685], [6.896, 4.357, 16.051], [2.36, 7.56, 15.834], [1.914, 1.207, 19.931], [5.142, 1.364, 15.282], [9.409, 9.394, 17.587], [7.174, 8.142, 19.785], [4.922, 10.375, 14.346], [0.612, 9.923, 13.917], [5.618, 2.183, 11.743], [1.278, 2.35, 14.022], [-0.267, 6.259, 15.829], [7.969, 2.996, 15.835], [5.218, 8.39, 14.603], [6.795, 1.838, 15.084], [-0.398, 6.518, 17.627], [5.904, 1.109, 18.401], [4.414, 8.511, 19.068], [2.397, 3.718, 15.672], [9.222, 5.97, 12.292], [4.135, 2.385, 14.152], [9.292, 0.697, 12.069]]}, "run_times": ["melt and quench of 2 cells with the learned potential PET-MAD, 64 runs (168 atoms): 3,401 to 5,595 s each on 4 vCPUs (AMD EPYC, Intel Xeon).", "r²SCAN relaxation, 128 runs (168 atoms): 415 to 2,333 s each on 16 vCPUs (AMD EPYC, Intel Xeon).", "HSE06 single point, 4 runs (168 atoms): 967 to 1,011 s each on 16 vCPUs (AMD EPYC)."]}